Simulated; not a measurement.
{"formula": "Ag2ClF", "space_group": "Cmce", "property": "relaxed structure and formation energy", "method": {"name": "r²SCAN", "program": "dft", "known_error": "On oxides and halides in our tests, it missed measured formation enthalpies by 0.07 eV per atom and volumes by 1% on average. Its competing phases and elements may have used any of our builds. Put on one zero, their energies agreed within 0.13 meV per atom in nine of ten, but about one magnetic run in fifty ended in another state."}, "notes": ["A learned potential took the relaxation's first steps, and DFT finished it. No distortion of lower symmetry was looked for, except any that an order of spins or orbitals brings, so the crystal may be unstable against one.", "The hull is built from a list of measured and predicted phases of these elements, in the same method. Most of those were relaxed by a learned potential and then loosely by DFT, which in a few left the potential's cell as it was.", "In our tests the cohesive energies of 22 transition metals missed by 0.4 eV per atom on average, and a compound carries its elements' errors in proportion.", "A label such as Ag1 counts that element's sites, in the structure's order.", "The formation energy is relative to fcc Ag, Cl₂ molecules and F₂ molecules.", "Our list of phases has no other structure of this formula, so none was compared.", "r²SCAN puts Cu's and Ag's filled d levels too high, so such a compound's gap is typically 1 to 2 eV too narrow, and can close."], "structure": {"cell": {"a": 5.943, "b": 15.231, "c": 7.033}, "sites": [["Ag", "8e", 0.25, 0.1884, 0.25], ["Ag", "8f", 0, 0.0501, 0.7287], ["Cl", "8f", 0, 0.179, 0.9237], ["F", "8f", 0, 0.0801, 0.3884]], "relaxed_in": "r²SCAN", "before_relaxation": {"source": "a calculated one from the Alexandria database", "space_group": "Cmce", "cell": {"a": 6.174, "b": 15.491, "c": 7.089}, "sites": [["Ag", "8e", 0.25, 0.1862, 0.25], ["Ag", "8f", 0, 0.0554, 0.7264], ["Cl", "8f", 0, 0.1833, 0.9216], ["F", "8f", 0, 0.0772, 0.3796]]}}, "values": {"formation_energy_eV_per_atom": -0.862, "energy_above_hull_meV_per_atom": 38, "cohesive_energy_eV_per_atom": 2.84, "band_gap_eV": 1.23, "gap_is_direct": false, "least_direct_gap_eV": 1.26, "density_g_per_cm3": 5.64, "volume_Å3_per_atom": 19.9, "magnetic_order": "none", "dimensions_of_bonding": 3, "is_polar": false, "nearest_neighbours_Å": {"Ag–F": 2.15, "Ag–Cl": 2.39}, "neighbours": {"Ag1": "2 F at 2.42 Å (94° apart), 4 Cl (2 at 2.74 and 2 at 2.79 Å) and 2 Ag at 2.97 Å [AgF₂Cl₄ octahedron, angles 87 to 97°]", "Ag2": "2 F at 2.15 and 2.44 Å, 1 Cl at 2.39 Å and 2 Ag at 2.99 Å [AgF₂Cl, flat, with angles of 78, 114 and 168°]", "Cl": "5 Ag (1 at 2.39, 2 at 2.74 and 2 at 2.79 Å)", "F": "4 Ag (1 at 2.15, 2 at 2.42 and 1 at 2.44 Å)"}, "lowest_mixture_of_other_formulas": [{"formula": "AgCl", "space_group": "Fm-3m", "share_of_atoms": 0.5, "formation_energy_eV_per_atom": -0.642, "structure_is_from": "the Materials Project"}, {"formula": "AgF", "space_group": "P6_3/mmc", "share_of_atoms": 0.5, "formation_energy_eV_per_atom": -1.159, "structure_is_from": "our own calculations"}], "energy_above_that_mixture_meV_per_atom": 38}, "notes_on_the_results": {"notes": ["Through its 4 Cl and 2 F, Ag1 shares faces with 2 Ag, edges with 2 Ag, and corners with 12 Ag (Ag–F/Cl–Ag 110 to 128°). Through its 1 Cl and 2 F, Ag2 shares an edge with 1 Ag, and corners with 8 Ag (Ag–F/Cl–Ag 110 to 122°).", "The AgF in the mixture lies 20 meV per atom below a measured form, which is in space group Fm-3m (COD 9008598).", "The relaxed crystal is itself among the listed phases, one from Alexandria.", "No lower state came from starting with parallel or opposed spins.", "The band gap is indirect, from a point near k = (0, 1, 0.25) to Γ. The least direct gap lies at Γ. Here k is in the reciprocal axes of the conventional cell."]}, "run_times": {"relaxation_and_ground_state": ["The learned potential PET-MAD, first guess at the structure, which DFT may not use (16 atoms): 7 s on 4 vCPUs (AMD EPYC).", "r²SCAN single point, 4 runs (16 atoms): from 6 s (24 k-points, light settings) to 19 s (120 k-points) on 4 vCPUs (Intel Xeon), summing to 57 s.", "r²SCAN relaxation (16 atoms, 36 k-points, 8 steps): 40 s on 4 vCPUs (Intel Xeon).", "r²SCAN single point with band energies (16 atoms, 36 k-points, bands at 49 k-points): 7 s on 16 vCPUs (Intel Xeon).", "r²SCAN single point with band energies, 2 runs (16 atoms, 36 k-points): 14 s (bands at 18 k-points) and 14 s (bands at 7 k-points) on 4 vCPUs (Intel Xeon).", "Together these used 11 vCPU-minutes."]}}